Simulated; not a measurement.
{"formula": "Ta2InB", "space_group": "P6_3/mmc", "property": "orbital make-up of the electronic states", "method": {"name": "r²SCAN, with Löwdin's projections of the states", "program": "our DFT code", "known_error": "In our tests on 61 crystals, our DFT code and VASP agreed within 0.05 eV on a centre and 1 point on a share nine times in ten, but another choice of orbitals often changes a share by 10 to 60% of itself, and typically moves a centre by 0.1 eV, or by 0.3 for an early metal's d and 0.7 for a metal's p."}, "notes": ["Our DFT code projects the states on free atoms' orbitals, made orthogonal by Löwdin's method, and our own script averages over energy, so counts and shares are approximate.", "A shell's centre is the mean energy of the middle 80% of its filled states, over all its element's atoms, and its marks are the means around their 10% and 90% points. Its count includes its share of the bonds, so a formally empty shell has one too.", "Energies are from the Fermi level, and states are counted down to −17 eV. A shell may have gaps between its marks, so its centre is a mean and needn't be a level. Weight in a distant band can pull a mark far out, and the centre too.", "Densities of states are of both spins, and are converged to about 5%, except beside narrow peaks and in dips. Those at the Fermi level are averaged over about 0.1 eV, so beside a steep edge they take in its tail.", "The rest of the states lies in shells that aren't named, such as most elements' outer s, or in no orbital, as between the atoms. Most metals' empty p shells aren't projected on, so their neighbours' counts and shares take in part of that weight.", "These states are calculated without spin–orbit coupling, which would split In 5p and Ta 5d."], "structure": {"cell": {"a": 3.209, "c": 14.545}, "sites": [["Ta", "4f", "1/3", "2/3", 0.5849], ["In", "2c", "1/3", "2/3", 0.25], ["B", "2a", 0, 0, 0]], "relaxed_in": "r²SCAN", "starting_structure": "a calculated one from the Open Quantum Materials Database"}, "values": {"filled_shells": {"Ta 5d": {"electrons_per_atom": 3.9, "centre_eV": -2.73, "lower_mark_eV": -6.5, "upper_mark_eV": -0.7}, "In 5s": {"electrons_per_atom": 1.1, "centre_eV": -5.8, "lower_mark_eV": -8.8, "upper_mark_eV": -2.4}, "In 5p": {"electrons_per_atom": 2.2, "centre_eV": -3.24, "lower_mark_eV": -7.6, "upper_mark_eV": -1.2}, "B 2p": {"electrons_per_atom": 2.6, "centre_eV": -3.41, "lower_mark_eV": -5.7, "upper_mark_eV": -1.9}}, "states_at_the_fermi_level_per_eV_per_atom": 0.23, "mean_states_per_eV_per_atom_in_ranges_from_the_fermi_level": {"−1.5 to 0 eV": 0.41, "−0.3 to 0 eV": 0.25, "0 to 0.3 eV": 0.2, "0 to 1.5 eV": 0.37}, "shares_at_the_fermi_level_percent": {"Ta 5d": 84, "In 5p": 9, "B 2p": 3, "In 5s": 1, "the rest": 3}, "states_at_the_fermi_level_per_eV_per_atom_of_its_element": {"Ta 5d": 0.38, "In 5s": 0.006, "In 5p": 0.085, "B 2p": 0.023}}, "ground_state": {"method": "r²SCAN", "program": "our DFT code", "energy_above_hull_meV_per_atom": 7, "magnetic_order": "none"}, "notes_on_the_results": {"notes": ["Within 1.5 eV of the Fermi level the density of states, per eV and atom and averaged over about 0.1 eV, is highest (0.66) at the upper end of that range. Within 1.5 eV of the Fermi level it is lowest (0.20) at +0.20 eV."]}, "run_times": {"this_property": ["Our DFT code, r²SCAN single point with density of states (8 atoms, 507 k-points, 2,880-point k-mesh for the density of states): 27 s on 4 vCPUs (AMD EPYC)."]}}